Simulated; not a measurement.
{"material": "amorphous Sn₀.₉Zr₀.₁O₂ on AlGaAs₂", "family": "amorphous insulators on silicon, germanium and other cubic channels", "design": {"channel": "AlGaAs2", "host": "Sn", "guest": "Zr", "share": 0.1, "nitrogen": 0}, "what": "one periodic stack of amorphous Sn₀.₉Zr₀.₁O₂ and AlGaAs₂(001), with two interfaces", "formula": "Al24Ga24Sn41Zr5As40O104", "method": "A stack is periodic, with two abrupt interfaces on AlGaAs₂(001), and has no native oxide, interlayer, hydrogen or fixed charge. Both of the channel's faces end in Al and Ga. The insulator has just enough extra anions to take the electrons of the faces' cut bonds. The channel is an unstrained, ordered cell of eight atoms, and not a random alloy. The insulator was melted and quenched between the faces by the learned potential PET-MAD, with every mass set to 25 u, under restraints that keep the channel whole, its back bonds free of anions, the anions apart and the film unpolarised. Then r²SCAN relaxed it for up to about eight steps at one k-point, with the channel's inner planes held, and lined up the two sides by the potentials at their atoms. The insulator's edges are medians over 6 cells of the glass alone, which PET-MAD quenched and r²SCAN relaxed. They are from PBE0 with 1/ε∞ of exact exchange, in one snapshot of PET-MAD's zero-point and 300 K vibrations. The channel's edges are HSE06's at r²SCAN's lattice, with the valence edge raised as spin–orbit coupling raises r²SCAN's. The code is our DFT code, but for the channel's lattice and spin–orbit shift and the glass's ε∞, which are VASP's.", "check_against_measurements": {"summary": "This method failed its check, against internal photoemission from one group on 12 channels and photoemission from seven groups on silicon. Between channels, a change in the insulator's conduction edge over the channel's valence edge was 0.68 eV off (root mean square), where 0.5 was allowed and predicting no change gives 0.70. A change of insulator was 0.69 eV off for electrons, against 0.64, and 0.87 for holes, against 0.92. Without silica, both were about twice as far off as predicting no change. Against internal photoemission, the conduction edges of insulators other than silica lay 0.5 eV too low on silicon, on average, and 0.5 eV too high on germanium. Barriers for holes were 0.7 eV too high on average, and Al₂O₃'s and HfO₂'s on silicon 0.9 to 2.3 eV too high. Nine of the alloy channels weren't compared, SiGe among them. The channel's gap, which the barrier for electrons subtracts, is unchecked, as are the density, the permittivity and the bonds.", "properties": {}}, "caveats": ["The potential feels no long-range field, and it sets where the ions near the interface end up, and so the interface's dipole. Melting eight pairs again in r²SCAN moved their mean barriers by up to 0.7 eV, and the standard errors leave that out.", "A stack has a gap if r²SCAN gives it over 0.3 eV at its one k-point. The others are averaged in, and the mean is unsound if they are the majority.", "By our own rule, a cell is partly crystallised if its cations' strongest Bragg peak is over half a perfect crystal's. Glassy ones have 0.15 to 0.4 of it, and some lie between.", "The hybrid's gaps of these glasses can miss those of real films by about 2 eV either way. Silica's is 9.9 eV against a measured 8.9 (Afanas'ev and Stesmans, 2000)."], "this_stack": {"electron_barrier_ev": null, "hole_barrier_ev": null, "r2scan_gap_at_one_k_point_ev": 0.104}, "mean_of_all_stacks": {"electron_barrier_ev": null, "hole_barrier_ev": null, "percent_with_a_gap": 0.0}, "partly_crystallised": false, "strongest_bragg_peak_of_the_cations": 0.275, "mean_atom_of_the_channel_faces": {"bonds_to_insulator_anions": 2.188, "bonds_to_insulator_cations": 0.125, "bonds_along_the_face": 0.0, "share_with_under_four_bonds": 0.0}, "largest_force_left_ev_angstrom": 0.12, "quench_ps": 14.1, "structure_from_learned_potential": {"lattice_angstrom": [[11.347, 0.0, 0.0], [0.0, 11.347, 0.0], [0.0, 0.0, 32.194]], "sites_fractional": [["Al", 0.9921, 0.9756, 0.4489], ["Ga", 0.2718, 0.2776, 0.4325], ["Al", 0.0543, 0.5258, 0.4491], ["Ga", 0.2452, 0.7452, 0.4383], ["Al", 0.5178, 0.0388, 0.4569], ["Ga", 0.7368, 0.2387, 0.437], ["Al", 0.4504, 0.5021, 0.4574], ["Ga", 0.7018, 0.6986, 0.435], ["As", 0.1244, 0.3872, 0.3941], ["As", 0.3882, 0.126, 0.3976], ["As", 0.1209, 0.8758, 0.3971], ["As", 0.3786, 0.623, 0.3973], ["As", 0.6124, 0.3742, 0.3983], ["As", 0.8846, 0.1202, 0.3999], ["As", 0.6121, 0.8772, 0.4003], ["As", 0.8819, 0.6131, 0.4032], ["Al", 0.998, 0.2509, 0.3538], ["Ga", 0.2534, 0.0028, 0.3546], ["Al", 0.9951, 0.7452, 0.3545], ["Ga", 0.2531, 0.5052, 0.3515], ["Al", 0.5036, 0.2504, 0.3518], ["Ga", 0.7505, 0.9956, 0.356], ["Al", 0.5006, 0.7528, 0.3533], ["Ga", 0.7487, 0.4902, 0.3559], ["As", 0.1246, 0.125, 0.3084], ["As", 0.3754, 0.375, 0.3084], ["As", 0.1246, 0.625, 0.3084], ["As", 0.3754, 0.875, 0.3084], ["As", 0.6246, 0.125, 0.3084], ["As", 0.8754, 0.375, 0.3084], ["As", 0.6246, 0.625, 0.3084], ["As", 0.8754, 0.875, 0.3084], ["Al", 0.0, 0.0, 0.2644], ["Ga", 0.25, 0.25, 0.2644], ["Al", 0.0, 0.5, 0.2644], ["Ga", 0.25, 0.75, 0.2644], ["Al", 0.5, 0.0, 0.2644], ["Ga", 0.75, 0.25, 0.2644], ["Al", 0.5, 0.5, 0.2644], ["Ga", 0.75, 0.75, 0.2644], ["As", 0.1246, 0.375, 0.2203], ["As", 0.3754, 0.125, 0.2203], ["As", 0.1246, 0.875, 0.2203], ["As", 0.3754, 0.625, 0.2203], ["As", 0.6246, 0.375, 0.2203], ["As", 0.8754, 0.125, 0.2203], ["As", 0.6246, 0.875, 0.2203], ["As", 0.8754, 0.625, 0.2203], ["Al", 0.0, 0.25, 0.1762], ["Ga", 0.25, 0.0, 0.1762], ["Al", 0.0, 0.75, 0.1762], ["Ga", 0.25, 0.5, 0.1762], ["Al", 0.5, 0.25, 0.1762], ["Ga", 0.75, 0.0, 0.1762], ["Al", 0.5, 0.75, 0.1762], ["Ga", 0.75, 0.5, 0.1762], ["As", 0.1246, 0.125, 0.1322], ["As", 0.3754, 0.375, 0.1322], ["As", 0.1246, 0.625, 0.1322], ["As", 0.3754, 0.875, 0.1322], ["As", 0.6246, 0.125, 0.1322], ["As", 0.8754, 0.375, 0.1322], ["As", 0.6246, 0.625, 0.1322], ["As", 0.8754, 0.875, 0.1322], ["Al", 0.9994, 0.0023, 0.0873], ["Ga", 0.2502, 0.2526, 0.0846], ["Al", 0.9954, 0.5055, 0.086], ["Ga", 0.2527, 0.7458, 0.0899], ["Al", 0.4978, 0.0053, 0.0878], ["Ga", 0.7509, 0.2533, 0.0874], ["Al", 0.5058, 0.4946, 0.0867], ["Ga", 0.7604, 0.7417, 0.0859], ["As", 0.1278, 0.3878, 0.0409], ["As", 0.3794, 0.1287, 0.0395], ["As", 0.1341, 0.8753, 0.0481], ["As", 0.3812, 0.6281, 0.045], ["As", 0.6328, 0.3762, 0.0407], ["As", 0.8881, 0.1408, 0.043], ["As", 0.639, 0.8893, 0.0483], ["As", 0.8911, 0.6348, 0.0387], ["Al", 0.0068, 0.2687, 0.9928], ["Ga", 0.2848, 0.9613, 0.0016], ["Al", 0.0802, 0.8042, 0.9801], ["Ga", 0.233, 0.5407, 0.9983], ["Al", 0.517, 0.2455, 0.9944], ["Ga", 0.7364, 0.0402, 0.0037], ["Al", 0.5051, 0.7712, 0.0087], ["Ga", 0.7874, 0.4862, 0.9965], ["O", 0.5808, 0.6198, 0.7443], ["O", 0.4402, 0.3137, 0.9564], ["O", 0.8117, 0.6721, 0.7191], ["Sn", 0.7797, 0.577, 0.6707], ["Sn", 0.5471, 0.7547, 0.7096], ["O", 0.1469, 0.8497, 0.7342], ["Sn", 0.6078, 0.5853, 0.8455], ["O", 0.5581, 0.9622, 0.8145], ["O", 0.6573, 0.6466, 0.5695], ["O", 0.6042, 0.2051, 0.7766], ["Sn", 0.4943, 0.8137, 0.9241], ["Zr", 0.6511, 0.23, 0.5298], ["Sn", 0.0965, 0.6079, 0.6253], ["O", 0.9214, 0.9367, 0.7204], ["O", 0.7065, 0.7243, 0.4922], ["O", 0.2345, 0.5554, 0.8574], ["Sn", 0.9462, 0.1263, 0.7304], ["O", 0.2926, 0.2193, 0.5458], ["O", 0.4119, 0.8726, 0.9823], ["O", 0.2671, 0.5052, 0.9415], ["Zr", 0.6522, 0.3042, 0.8347], ["O", 0.7285, 0.6965, 0.8135], ["O", 0.7906, 0.0255, 0.9497], ["O", 0.4557, 0.6326, 0.8166], ["O", 0.5509, 0.1759, 0.8668], ["O", 0.9563, 0.7317, 0.7962], ["O", 0.8663, 0.8972, 0.4597], ["O", 0.1456, 0.3264, 0.8039], ["O", 0.0037, 0.5836, 0.5751], ["O", 0.6637, 0.2112, 0.6543], ["O", 0.1861, 0.9073, 0.9567], ["O", 0.9509, 0.8331, 0.956], ["O", 0.8901, 0.1294, 0.617], ["O", 0.4857, 0.3681, 0.7185], ["O", 0.4311, 0.0784, 0.6401], ["O", 0.1322, 0.6576, 0.9708], ["Sn", 0.4324, 0.8903, 0.5259], ["O", 0.3121, 0.8962, 0.843], ["Sn", 0.8744, 0.973, 0.5887], ["O", 0.1479, 0.7303, 0.6651], ["O", 0.228, 0.9469, 0.6522], ["O", 0.3638, 0.1604, 0.8084], ["O", 0.7098, 0.9436, 0.6152], ["O", 0.9915, 0.4904, 0.8138], ["O", 0.59, 0.389, 0.5196], ["O", 0.5905, 0.7512, 0.875], ["O", 0.3814, 0.8209, 0.7179], ["Sn", 0.6219, 0.773, 0.6141], ["O", 0.9077, 0.3668, 0.9699], ["Sn", 0.6498, 0.0284, 0.7631], ["O", 0.2683, 0.0765, 0.8909], ["O", 0.5214, 0.4495, 0.8784], ["O", 0.2405, 0.6707, 0.7867], ["Sn", 0.838, 0.6348, 0.5757], ["Sn", 0.9038, 0.3689, 0.5288], ["O", 0.7852, 0.0396, 0.5381], ["Sn", 0.1683, 0.5049, 0.7982], ["O", 0.7591, 0.0048, 0.8745], ["O", 0.8047, 0.2772, 0.8102], ["O", 0.0935, 0.9865, 0.4884], ["Sn", 0.365, 0.9879, 0.692], ["Sn", 0.464, 0.5081, 0.7634], ["O", 0.7362, 0.2718, 0.8957], ["Sn", 0.1745, 0.8953, 0.5958], ["O", 0.8143, 0.5246, 0.5253], ["Sn", 0.9734, 0.302, 0.8085], ["Sn", 0.2704, 0.6373, 0.5255], ["O", 0.7845, 0.2924, 0.5695], ["O", 0.185, 0.4756, 0.6507], ["O", 0.2976, 0.9663, 0.5581], ["Sn", 0.3793, 0.3981, 0.909], ["O", 0.4371, 0.5855, 0.5065], ["Sn", 0.8525, 0.407, 0.9096], ["Sn", 0.7008, 0.8618, 0.8418], ["O", 0.0068, 0.8824, 0.6236], ["O", 0.9666, 0.5504, 0.6675], ["O", 0.3368, 0.3942, 0.4674], ["O", 0.3264, 0.4177, 0.7826], ["O", 0.3816, 0.0264, 0.4872], ["Sn", 0.1273, 0.1939, 0.8995], ["O", 0.1605, 0.6277, 0.4705], ["O", 0.6181, 0.1404, 0.975], ["Sn", 0.1946, 0.9149, 0.8939], ["Sn", 0.0574, 0.4178, 0.6972], ["O", 0.1203, 0.5449, 0.7373], ["O", 0.617, 0.1545, 0.4696], ["O", 0.0452, 0.2929, 0.5579], ["Sn", 0.6397, 0.2723, 0.7175], ["O", 0.7683, 0.1336, 0.7255], ["O", 0.1771, 0.2191, 0.4776], ["O", 0.043, 0.017, 0.8902], ["Sn", 0.2246, 0.6965, 0.7235], ["O", 0.344, 0.7447, 0.9035], ["O", 0.0384, 0.4305, 0.4917], ["Zr", 0.2593, 0.2324, 0.7666], ["O", 0.7996, 0.7211, 0.629], ["Sn", 0.6034, 0.0443, 0.65], ["O", 0.5336, 0.8754, 0.6592], ["Sn", 0.3165, 0.7167, 0.841], ["Zr", 0.424, 0.0513, 0.8488], ["Sn", 0.0626, 0.1818, 0.6185], ["O", 0.5966, 0.4464, 0.8012], ["O", 0.3575, 0.5727, 0.7098], ["O", 0.7697, 0.4995, 0.858], ["O", 0.5819, 0.9339, 0.4956], ["O", 0.8553, 0.8168, 0.5547], ["Sn", 0.8034, 0.3127, 0.6323], ["O", 0.6029, 0.5624, 0.4538], ["O", 0.0885, 0.045, 0.5736], ["Sn", 0.1883, 0.351, 0.5211], ["O", 0.8042, 0.2814, 0.4885], ["Sn", 0.2171, 0.0768, 0.515], ["O", 0.1268, 0.7587, 0.8774], ["O", 0.7443, 0.5053, 0.9434], ["O", 0.7864, 0.946, 0.7938], ["O", 0.0932, 0.1926, 0.9587], ["Sn", 0.6614, 0.1108, 0.9131], ["O", 0.2485, 0.3136, 0.8842], ["O", 0.5339, 0.1704, 0.5708], ["O", 0.4312, 0.3622, 0.6295], ["O", 0.4885, 0.8115, 0.5752], ["O", 0.7853, 0.4863, 0.6161], ["O", 0.9785, 0.3174, 0.6485], ["O", 0.5739, 0.7159, 0.965], ["O", 0.5423, 0.0667, 0.7107], ["O", 0.2341, 0.4895, 0.5535], ["Sn", 0.8962, 0.6313, 0.8417], ["O", 0.0495, 0.0927, 0.6803], ["O", 0.2266, 0.2203, 0.6291], ["O", 0.0318, 0.1385, 0.7839], ["O", 0.2184, 0.3296, 0.7114], ["Sn", 0.1423, 0.605, 0.9096], ["O", 0.6633, 0.8638, 0.7357], ["O", 0.6024, 0.6519, 0.6608], ["Sn", 0.3403, 0.4157, 0.6775], ["Sn", 0.8952, 0.9293, 0.9104], ["O", 0.987, 0.2887, 0.8754], ["O", 0.967, 0.3135, 0.7369], ["Sn", 0.6294, 0.5616, 0.5162], ["O", 0.7481, 0.3959, 0.6899], ["O", 0.8477, 0.7918, 0.8737], ["Sn", 0.0682, 0.9101, 0.6845], ["O", 0.2847, 0.0954, 0.7289], ["O", 0.5228, 0.9794, 0.9051], ["O", 0.2024, 0.725, 0.5784], ["Sn", 0.3836, 0.2146, 0.6011], ["Sn", 0.7585, 0.8889, 0.5063], ["O", 0.3125, 0.7876, 0.494], ["Zr", 0.8453, 0.8012, 0.7562], ["O", 0.9755, 0.5541, 0.8963]]}, "structure_after_r2scan": {"lattice_angstrom": [[11.347, 0.0, 0.0], [0.0, 11.347, 0.0], [0.0, 0.0, 32.194]], "sites_fractional": [["Al", 0.9828, 0.9747, 0.4487], ["Ga", 0.2686, 0.2817, 0.4304], ["Al", 0.0436, 0.5246, 0.4484], ["Ga", 0.2352, 0.7448, 0.4382], ["Al", 0.5146, 0.0323, 0.4551], ["Ga", 0.7319, 0.2335, 0.4372], ["Al", 0.4368, 0.5086, 0.4568], ["Ga", 0.6939, 0.6944, 0.4352], ["As", 0.1188, 0.3884, 0.3937], ["As", 0.3838, 0.1261, 0.398], ["As", 0.1161, 0.8769, 0.3976], ["As", 0.3703, 0.6263, 0.397], ["As", 0.6174, 0.3705, 0.3966], ["As", 0.8808, 0.1186, 0.4002], ["As", 0.6106, 0.8751, 0.4009], ["As", 0.8759, 0.614, 0.4037], ["Al", 0.996, 0.2491, 0.3535], ["Ga", 0.2516, 0.0019, 0.3541], ["Al", 0.9929, 0.7442, 0.3544], ["Ga", 0.2501, 0.5032, 0.3508], ["Al", 0.5003, 0.2489, 0.3514], ["Ga", 0.7486, 0.9946, 0.3553], ["Al", 0.4978, 0.7521, 0.3531], ["Ga", 0.7495, 0.4921, 0.3546], ["As", 0.1246, 0.125, 0.3084], ["As", 0.3754, 0.375, 0.3084], ["As", 0.1246, 0.625, 0.3084], ["As", 0.3754, 0.875, 0.3084], ["As", 0.6246, 0.125, 0.3084], ["As", 0.8754, 0.375, 0.3084], ["As", 0.6246, 0.625, 0.3084], ["As", 0.8754, 0.875, 0.3084], ["Al", 0.0, 0.0, 0.2644], ["Ga", 0.25, 0.25, 0.2644], ["Al", 0.0, 0.5, 0.2644], ["Ga", 0.25, 0.75, 0.2644], ["Al", 0.5, 0.0, 0.2644], ["Ga", 0.75, 0.25, 0.2644], ["Al", 0.5, 0.5, 0.2644], ["Ga", 0.75, 0.75, 0.2644], ["As", 0.1246, 0.375, 0.2203], ["As", 0.3754, 0.125, 0.2203], ["As", 0.1246, 0.875, 0.2203], ["As", 0.3754, 0.625, 0.2203], ["As", 0.6246, 0.375, 0.2203], ["As", 0.8754, 0.125, 0.2203], ["As", 0.6246, 0.875, 0.2203], ["As", 0.8754, 0.625, 0.2203], ["Al", 0.0, 0.25, 0.1762], ["Ga", 0.25, 0.0, 0.1762], ["Al", 0.0, 0.75, 0.1762], ["Ga", 0.25, 0.5, 0.1762], ["Al", 0.5, 0.25, 0.1762], ["Ga", 0.75, 0.0, 0.1762], ["Al", 0.5, 0.75, 0.1762], ["Ga", 0.75, 0.5, 0.1762], ["As", 0.1246, 0.125, 0.1322], ["As", 0.3754, 0.375, 0.1322], ["As", 0.1246, 0.625, 0.1322], ["As", 0.3754, 0.875, 0.1322], ["As", 0.6246, 0.125, 0.1322], ["As", 0.8754, 0.375, 0.1322], ["As", 0.6246, 0.625, 0.1322], ["As", 0.8754, 0.875, 0.1322], ["Al", 0.9984, 0.0023, 0.0872], ["Ga", 0.2501, 0.2509, 0.0853], ["Al", 0.9944, 0.5052, 0.0857], ["Ga", 0.2524, 0.7451, 0.0898], ["Al", 0.4971, 0.0048, 0.0878], ["Ga", 0.7505, 0.2527, 0.0876], ["Al", 0.5043, 0.4944, 0.0868], ["Ga", 0.7607, 0.7409, 0.0866], ["As", 0.1238, 0.3813, 0.041], ["As", 0.3746, 0.1243, 0.0389], ["As", 0.1284, 0.8706, 0.0473], ["As", 0.3771, 0.6243, 0.0441], ["As", 0.6292, 0.3733, 0.0404], ["As", 0.885, 0.1382, 0.042], ["As", 0.6369, 0.886, 0.0484], ["As", 0.8896, 0.6359, 0.0377], ["Al", 0.0016, 0.2656, 0.9919], ["Ga", 0.2791, 0.9555, 0.0014], ["Al", 0.0731, 0.7936, 0.9802], ["Ga", 0.2269, 0.5322, 0.9993], ["Al", 0.5127, 0.24, 0.9951], ["Ga", 0.7322, 0.035, 0.0042], ["Al", 0.5021, 0.7682, 0.009], ["Ga", 0.7793, 0.4871, 0.9984], ["O", 0.5708, 0.6081, 0.7414], ["O", 0.4386, 0.3035, 0.955], ["O", 0.7975, 0.6625, 0.7189], ["Sn", 0.7626, 0.5674, 0.671], ["Sn", 0.5312, 0.7469, 0.7092], ["O", 0.1337, 0.8423, 0.7349], ["Sn", 0.5956, 0.5785, 0.845], ["O", 0.5444, 0.951, 0.8142], ["O", 0.6409, 0.6431, 0.5696], ["O", 0.5929, 0.1955, 0.7774], ["Sn", 0.4823, 0.8004, 0.9244], ["Zr", 0.641, 0.223, 0.5297], ["Sn", 0.0795, 0.602, 0.6262], ["O", 0.9071, 0.9222, 0.7196], ["O", 0.6965, 0.7187, 0.4926], ["O", 0.2194, 0.5389, 0.8572], ["Sn", 0.9294, 0.1125, 0.7296], ["O", 0.2782, 0.2153, 0.5443], ["O", 0.4054, 0.8654, 0.9818], ["O", 0.2541, 0.4875, 0.9421], ["Zr", 0.6405, 0.2973, 0.8351], ["O", 0.7154, 0.6876, 0.812], ["O", 0.7837, 0.0155, 0.9495], ["O", 0.445, 0.6272, 0.8151], ["O", 0.5429, 0.1652, 0.8675], ["O", 0.9451, 0.7165, 0.7954], ["O", 0.8583, 0.8962, 0.4614], ["O", 0.1379, 0.3043, 0.7956], ["O", 0.9863, 0.5769, 0.5764], ["O", 0.6436, 0.2072, 0.6538], ["O", 0.1814, 0.8937, 0.9554], ["O", 0.9487, 0.8185, 0.9523], ["O", 0.8676, 0.1242, 0.621], ["O", 0.4602, 0.346, 0.7216], ["O", 0.4178, 0.0724, 0.6394], ["O", 0.1252, 0.6469, 0.9708], ["Sn", 0.4196, 0.889, 0.5266], ["O", 0.3065, 0.8808, 0.8475], ["Sn", 0.8645, 0.9695, 0.5892], ["O", 0.1347, 0.7171, 0.6677], ["O", 0.2139, 0.9335, 0.651], ["O", 0.3575, 0.1483, 0.809], ["O", 0.6975, 0.9356, 0.6166], ["O", 0.9816, 0.4737, 0.8135], ["O", 0.5821, 0.3832, 0.5219], ["O", 0.5818, 0.7416, 0.8751], ["O", 0.3655, 0.8108, 0.718], ["Sn", 0.6072, 0.7685, 0.6142], ["O", 0.9035, 0.3651, 0.9689], ["Sn", 0.6354, 0.0178, 0.763], ["O", 0.2549, 0.0668, 0.8895], ["O", 0.5126, 0.4412, 0.8773], ["O", 0.2263, 0.6585, 0.7879], ["Sn", 0.8219, 0.6315, 0.5759], ["Sn", 0.8918, 0.3658, 0.5289], ["O", 0.7705, 0.0342, 0.5397], ["Sn", 0.1554, 0.4885, 0.7984], ["O", 0.7459, 0.9936, 0.8744], ["O", 0.7919, 0.2827, 0.8108], ["O", 0.0821, 0.9886, 0.4894], ["Sn", 0.3513, 0.9771, 0.6897], ["Sn", 0.4534, 0.5031, 0.7634], ["O", 0.7277, 0.2647, 0.8957], ["Sn", 0.1545, 0.8912, 0.5938], ["O", 0.8004, 0.5199, 0.5262], ["Sn", 0.9634, 0.283, 0.8071], ["Sn", 0.2575, 0.6342, 0.5252], ["O", 0.7749, 0.2858, 0.5696], ["O", 0.17, 0.4682, 0.6492], ["O", 0.2762, 0.9678, 0.5564], ["Sn", 0.3724, 0.3895, 0.9093], ["O", 0.4263, 0.5847, 0.5073], ["Sn", 0.8362, 0.404, 0.9116], ["Sn", 0.6881, 0.8518, 0.8415], ["O", 0.991, 0.8627, 0.625], ["O", 0.9513, 0.5413, 0.6684], ["O", 0.3316, 0.3951, 0.4664], ["O", 0.3189, 0.4141, 0.7848], ["O", 0.3761, 0.0227, 0.4858], ["Sn", 0.1219, 0.1891, 0.898], ["O", 0.1511, 0.6257, 0.4703], ["O", 0.6139, 0.1345, 0.9752], ["Sn", 0.1763, 0.9079, 0.8935], ["Sn", 0.0435, 0.4079, 0.6974], ["O", 0.1085, 0.5329, 0.7378], ["O", 0.6118, 0.1488, 0.4693], ["O", 0.0327, 0.2882, 0.5574], ["Sn", 0.6233, 0.2595, 0.7176], ["O", 0.7519, 0.1214, 0.7243], ["O", 0.1694, 0.2211, 0.4747], ["O", 0.028, 0.0059, 0.889], ["Sn", 0.2106, 0.6874, 0.7254], ["O", 0.3478, 0.7055, 0.9036], ["O", 0.0253, 0.4286, 0.4913], ["Zr", 0.28, 0.2348, 0.7637], ["O", 0.783, 0.7121, 0.6299], ["Sn", 0.5898, 0.039, 0.6495], ["O", 0.5156, 0.8714, 0.6599], ["Sn", 0.3025, 0.7014, 0.8427], ["Zr", 0.4144, 0.0398, 0.8506], ["Sn", 0.0436, 0.1747, 0.619], ["O", 0.5856, 0.4399, 0.8005], ["O", 0.3445, 0.5633, 0.7101], ["O", 0.7573, 0.4959, 0.8593], ["O", 0.5707, 0.9282, 0.4964], ["O", 0.8397, 0.8117, 0.5558], ["Sn", 0.7873, 0.3038, 0.6324], ["O", 0.592, 0.5559, 0.4538], ["O", 0.0482, 0.0315, 0.5771], ["Sn", 0.1737, 0.3477, 0.5201], ["O", 0.796, 0.2742, 0.4892], ["Sn", 0.2171, 0.0768, 0.5081], ["O", 0.1269, 0.7441, 0.8768], ["O", 0.7311, 0.5022, 0.9453], ["O", 0.7718, 0.935, 0.7933], ["O", 0.088, 0.1899, 0.9569], ["Sn", 0.6525, 0.1014, 0.9138], ["O", 0.2486, 0.3017, 0.8818], ["O", 0.519, 0.1613, 0.5697], ["O", 0.4141, 0.3531, 0.6288], ["O", 0.472, 0.8138, 0.5771], ["O", 0.7669, 0.4776, 0.617], ["O", 0.9639, 0.3123, 0.6481], ["O", 0.5719, 0.7134, 0.9654], ["O", 0.5312, 0.0617, 0.7105], ["O", 0.2204, 0.4854, 0.5525], ["Sn", 0.8855, 0.619, 0.8414], ["O", 0.0358, 0.0801, 0.6801], ["O", 0.2107, 0.2018, 0.6271], ["O", 0.9831, 0.1142, 0.787], ["O", 0.2051, 0.3218, 0.7094], ["Sn", 0.1329, 0.5911, 0.9105], ["O", 0.6478, 0.8535, 0.7356], ["O", 0.5838, 0.6467, 0.66], ["Sn", 0.3236, 0.4102, 0.676], ["Sn", 0.8826, 0.9179, 0.9096], ["O", 0.985, 0.2739, 0.8718], ["O", 0.9542, 0.2979, 0.7357], ["Sn", 0.6162, 0.5562, 0.5161], ["O", 0.7299, 0.3863, 0.6911], ["O", 0.8373, 0.7809, 0.8722], ["Sn", 0.0546, 0.8962, 0.6842], ["O", 0.2824, 0.091, 0.7275], ["O", 0.5132, 0.9672, 0.9052], ["O", 0.1865, 0.7207, 0.5781], ["Sn", 0.3682, 0.2053, 0.5996], ["Sn", 0.7469, 0.8845, 0.5066], ["O", 0.3019, 0.7859, 0.4947], ["Zr", 0.8312, 0.7895, 0.7567], ["O", 0.9656, 0.5437, 0.8957]]}, "definitions": "The barrier for holes is the channel's valence edge less the insulator's, and that for electrons is the insulator's conduction edge less the channel's. By our own rule, the glass's valence edge passes over one filled level for every 20 anions, which in oxides usually puts it 0.2 to 0.7 eV under the highest, and with nitrogen can put it further. Its conduction edge passes over up to as many empty levels that are spread over fewer than ten atoms.", "notes_on_the_results": {"why_null": "Most of this design's stacks have no gap, so charge can cross their interfaces and pin the line-up. The mean barriers are left null, as are those of each stack with no gap."}, "run_times": ["r²SCAN and HSE06 on the channel's crystal in our DFT code (8 atoms): 41 s on 16 vCPUs (AMD EPYC).", "melt, quench and vibrations of the glass with PET-MAD, 6 runs (111 atoms): 1,731 to 2,697 s each on 4 vCPUs (AMD EPYC).", "r²SCAN relaxation of the glass in our DFT code, 6 runs (111 atoms): 116 to 517 s each on 16 vCPUs (AMD EPYC, Intel Xeon).", "levels of the glass in our DFT code, once with HSE06 and twice with dielectric-dependent PBE0, 6 runs (111 atoms): 345 to 764 s each on 16 vCPUs (AMD EPYC, Intel Xeon).", "melt and quench of the insulator on the channel with PET-MAD, 10 runs (238 atoms): 561 to 1,138 s each on 16 vCPUs (AMD EPYC, Intel Xeon).", "r²SCAN relaxation of the stack in our DFT code, 10 runs (238 atoms): 282 to 430 s each on 16 vCPUs (AMD EPYC, Intel Xeon)."]}